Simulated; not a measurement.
{"series": "Responses to fields and strains: HfO2 with 2 Ca on cation sites and 2 anion vacancies, in a cell of 32 formula units, as a (001) film", "what_changes": "the strain", "about": "These values are gathered from the members' own records, and the series may have further members that aren't given here. A pair of members is compared in the methods that have both. The methods disagree on it if two put it in opposite orders, each by more than any stated margin, and it's otherwise too close to tell if one is within that margin. Signs are counted likewise. A percentage is null where the mean size is within the margin. Agreement between methods doesn't show that they're right.", "quantities": [{"quantity": "the polar phase's static permittivity normal to the film", "methods_and_checks": ["DFT, for one domain at 0 K, from structures that the learned potential PET-MAD proposed. Each functional has its own relaxations. Against measurements, the static permittivity of stress-free cells in r²SCAN+rVV10 had errors of −31 to +145% (8 values) in HfO2 and its alloys and −11 to +27% (6 values) in ZrO2 and its alloys."], "members": [{"member": "-2%", "r²SCAN+rVV10": 21.5, "r²SCAN": 21.8, "PBEsol": 22.4, "LDA": 21.7}, {"member": "0%", "r²SCAN+rVV10": 21.9, "r²SCAN": 22.6, "PBEsol": 22.9, "LDA": 21.7}, {"member": "2%", "r²SCAN+rVV10": 24.0, "r²SCAN": 25.4, "PBEsol": 25.2, "LDA": 23.1}], "agreement": {"margin": 0.2, "all methods": {"on_each_member's_sign": {"agree": 3, "disagree": 0}, "on_each_pair's_order": {"agree": 2, "disagree": 0, "too_close_to_tell": 1}}, "r²SCAN against r²SCAN+rVV10": {"on_each_member's_sign": {"agree": 3, "disagree": 0}, "on_each_pair's_order": {"agree": 3, "disagree": 0}, "mean_difference": 0.8, "mean_absolute_difference_as_percent_of_the_mean_size": 3.6, "mean_absolute_difference_in_changes_between_members_as_percent_of_their_mean_size": 44.0}, "PBEsol against r²SCAN+rVV10": {"on_each_member's_sign": {"agree": 3, "disagree": 0}, "on_each_pair's_order": {"agree": 3, "disagree": 0}, "mean_difference": 1.03, "mean_absolute_difference_as_percent_of_the_mean_size": 4.6, "mean_absolute_difference_in_changes_between_members_as_percent_of_their_mean_size": 12.0}, "LDA against r²SCAN+rVV10": {"on_each_member's_sign": {"agree": 3, "disagree": 0}, "on_each_pair's_order": {"agree": 2, "disagree": 0, "too_close_to_tell": 1}, "mean_difference": -0.3, "mean_absolute_difference_as_percent_of_the_mean_size": 1.9, "mean_absolute_difference_in_changes_between_members_as_percent_of_their_mean_size": 44.0}}}, {"quantity": "the polar phase's e33, in C/m²", "methods_and_checks": ["DFT, for one domain at 0 K, from structures that the learned potential PET-MAD proposed. Each functional has its own relaxations. Signs are for an axis along the polarisation, as counted from the fluorite structure. This quantity wasn't checked against measurements in HfO2 or ZrO2."], "members": [{"member": "-2%", "r²SCAN": -0.52, "PBEsol": -0.61, "LDA": -0.79}, {"member": "0%", "r²SCAN": -1.06, "PBEsol": -1.11, "LDA": -1.24}, {"member": "2%", "r²SCAN": -1.86, "PBEsol": -1.75, "LDA": -1.76}]}, {"quantity": "the polar phase's d33 with its plane clamped, in pm/V", "methods_and_checks": ["DFT, for one domain at 0 K, from structures that the learned potential PET-MAD proposed. Each functional has its own relaxations. Signs are for an axis along the polarisation, as counted from the fluorite structure. This quantity wasn't checked against measurements in HfO2 or ZrO2."], "members": [{"member": "-2%", "r²SCAN": -1.24, "PBEsol": -1.52, "LDA": -1.88}, {"member": "0%", "r²SCAN": -2.74, "PBEsol": -3.0, "LDA": -3.23}, {"member": "2%", "r²SCAN": -5.41, "PBEsol": -5.24, "LDA": -5.05}]}, {"quantity": "the tetragonal phase's static permittivity normal to the film, with its fourfold axis in the film's plane", "methods_and_checks": ["DFT, for one domain at 0 K, from structures that the learned potential PET-MAD proposed. Each functional has its own relaxations. Against measurements, the static permittivity of stress-free cells in r²SCAN+rVV10 had errors of −31 to +145% (8 values) in HfO2 and its alloys and −11 to +27% (6 values) in ZrO2 and its alloys."], "members": [{"member": "-2%", "note": "In every method the tetragonal cell has distorted with the cell's own period, and only 36 to 44% of the Hf and Zr that could have eight bonds keep them. That can halve its permittivity.", "r²SCAN+rVV10": 24.8, "r²SCAN": 25.5, "PBEsol": 27.9, "LDA": 27.1}, {"member": "0%", "note": "In every method the tetragonal cell has distorted with the cell's own period, and only 31 to 36% of the Hf and Zr that could have eight bonds keep them. That can halve its permittivity.", "r²SCAN+rVV10": 26.8, "r²SCAN": 28.1, "PBEsol": 28.6, "LDA": 27.0}, {"member": "2%", "note": "In every method the tetragonal cell has distorted with the cell's own period, and only 27 to 31% of the Hf and Zr that could have eight bonds keep them. That can halve its permittivity.", "r²SCAN+rVV10": 37.6, "r²SCAN": 41.2, "PBEsol": 40.4, "LDA": 36.3}], "agreement": {"margin": 0.4, "all methods": {"on_each_member's_sign": {"agree": 3, "disagree": 0}, "on_each_pair's_order": {"agree": 2, "disagree": 0, "too_close_to_tell": 1}}, "r²SCAN against r²SCAN+rVV10": {"on_each_member's_sign": {"agree": 3, "disagree": 0}, "on_each_pair's_order": {"agree": 3, "disagree": 0}, "mean_difference": 1.87, "mean_absolute_difference_as_percent_of_the_mean_size": 6.3, "mean_absolute_difference_in_changes_between_members_as_percent_of_their_mean_size": 22.7}, "PBEsol against r²SCAN+rVV10": {"on_each_member's_sign": {"agree": 3, "disagree": 0}, "on_each_pair's_order": {"agree": 3, "disagree": 0}, "mean_difference": 2.57, "mean_absolute_difference_as_percent_of_the_mean_size": 8.6, "mean_absolute_difference_in_changes_between_members_as_percent_of_their_mean_size": 10.2}, "LDA against r²SCAN+rVV10": {"on_each_member's_sign": {"agree": 3, "disagree": 0}, "on_each_pair's_order": {"agree": 2, "disagree": 0, "too_close_to_tell": 1}, "mean_difference": 0.4, "mean_absolute_difference_as_percent_of_the_mean_size": 4.3, "mean_absolute_difference_in_changes_between_members_as_percent_of_their_mean_size": 28.1}}}, {"quantity": "the monoclinic phase's static permittivity normal to the film, with its long axis (when stress-free) along the film's normal and its twofold axis in the film's plane", "methods_and_checks": ["DFT, for one domain at 0 K, from structures that the learned potential PET-MAD proposed. Each functional has its own relaxations. Against measurements, the static permittivity of stress-free cells in r²SCAN+rVV10 had errors of −31 to +145% (8 values) in HfO2 and its alloys and −11 to +27% (6 values) in ZrO2 and its alloys."], "members": [{"member": "-2%", "r²SCAN+rVV10": 14.4, "r²SCAN": 14.7, "PBEsol": 15.0, "LDA": 14.3}, {"member": "0%", "r²SCAN+rVV10": 14.7, "r²SCAN": 15.1, "PBEsol": 15.4, "LDA": 14.5}], "agreement": {"margin": 0.2, "all methods": {"on_each_member's_sign": {"agree": 2, "disagree": 0}, "on_each_pair's_order": {"agree": 0, "disagree": 0, "too_close_to_tell": 1}}, "r²SCAN against r²SCAN+rVV10": {"on_each_member's_sign": {"agree": 2, "disagree": 0}, "on_each_pair's_order": {"agree": 1, "disagree": 0}, "mean_difference": 0.35, "mean_absolute_difference_as_percent_of_the_mean_size": 2.4, "mean_absolute_difference_in_changes_between_members_as_percent_of_their_mean_size": 33.3}, "PBEsol against r²SCAN+rVV10": {"on_each_member's_sign": {"agree": 2, "disagree": 0}, "on_each_pair's_order": {"agree": 1, "disagree": 0}, "mean_difference": 0.65, "mean_absolute_difference_as_percent_of_the_mean_size": 4.5, "mean_absolute_difference_in_changes_between_members_as_percent_of_their_mean_size": 33.3}, "LDA against r²SCAN+rVV10": {"on_each_member's_sign": {"agree": 2, "disagree": 0}, "on_each_pair's_order": {"agree": 0, "disagree": 0, "too_close_to_tell": 1}, "mean_difference": -0.15, "mean_absolute_difference_as_percent_of_the_mean_size": 1.0, "mean_absolute_difference_in_changes_between_members_as_percent_of_their_mean_size": 33.3}}}]}